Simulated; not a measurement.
{"formula": "Cs2MgZnCl6", "space_group": "R-3m", "property": "Bader charges", "method": {"name": "r²SCAN+rVV10, with Bader's analysis of the density", "program": "our DFT code", "known_error": "In our tests on over 100 crystals, our DFT code's and VASP's mean charges of an element differed by 0.01 e in the median, and by about 0.3 e at most, in perchlorates, where our DFT code's match a calculation with all the electrons."}, "notes": ["A Bader charge is not an oxidation state: in a salt it's usually smaller, and in an alloy it also counts how the atoms share the space.", "Our own script averages the atoms' charges, and gives any maximum of the density on a bond between two like atoms of a non-metal or metalloid to those atoms.", "The remaining notes are on the crystal's structure and ground state.", "The gap of a halide in r²SCAN+rVV10 is typically 25 to 35% too narrow, by our tests."], "structure": {"cell": {"a": 7.144, "c": 35.299}, "sites": [["Cs", "6c", 0, 0, 0.1264], ["Cs", "6c", 0, 0, 0.2902], ["Mg", "3a", 0, 0, 0], ["Mg", "3b", 0, 0, 0.5], ["Zn", "6c", 0, 0, 0.4123], ["Cl", "18h", 0.157, 0.843, 0.4563], ["Cl", "18h", 0.1662, 0.8338, 0.6258]], "relaxed_in": "r²SCAN+rVV10", "starting_structure": "a calculated one from the Alexandria database"}, "values": {"mean_charges_e": {"Cs": 0.87, "Mg": 1.74, "Zn": 1.24, "Cl": -0.79}, "mean_basin_volumes_Å3": {"Cs": 34.7, "Mg": 5.5, "Zn": 10.3, "Cl": 29.1}}, "ground_state": {"method": "r²SCAN+rVV10", "program": "our DFT code", "energy_above_hull_meV_per_atom": 15, "magnetic_order": "none"}, "run_times": {"this_property": ["Our DFT code, r²SCAN+rVV10 single point with Bader charges (20 atoms, 108 k-points): 17 s on 16 vCPUs (Intel Xeon)."]}}